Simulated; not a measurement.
{"formula": "CdAl4As4S", "space_group": "R3m", "property": "second-order optical susceptibility", "method": {"name": "r²SCAN perturbation theory to third order, for the electrons at low frequency with the ions held", "program": "The DFT code, with our own scripts for the figures over directions", "known_error": "In our tests on 17 crystals with gaps over 1.5 eV in r²SCAN, a main entry was typically 15% from the one measured with infrared light and at worst 3 times it, in NaNO₂, and small entries were far rougher."}, "notes": ["The response has local fields but no excitons, and keeps r²SCAN's own gap, which is about 2.1 eV on its k-mesh, though a mesh can miss the band edges.", "d is half of χ⁽²⁾, in Voigt's notation with x along a and z along c. Symmetry, and Kleinman's at low frequency, gives the entries that aren't listed, and all change sign in the inverted crystal.", "A powder's d is Kurtz and Perry's root mean square over orientations, which ignores phase matching. The largest d is a size, without its sign.", "Miller's ratio is the powder's d over the cube of the mean linear susceptibility.", "The remaining notes are on the crystal's structure and ground state.", "The gap in r²SCAN is typically 20 to 30% too narrow, by our tests."], "caution": "Some of these results are doubtful; see the notes after them.", "values": {"powder_d_pm_per_V": 21.9, "largest_d_with_pump_and_harmonic_polarised_alike_pm_per_V": 31.6, "light_polarised_for_that_d": "along c", "d_pm_per_V": {"d33": -31.6, "d22": 20.2, "d31": 15.3}, "refractive_indices_for_light_polarised": {"across c": 2.765, "along c": 2.781}, "miller_ratio_pm_per_V": 0.074}, "structure": {"cell": {"a": 4.029, "c": 49.658}, "sites": [["Cd", "3a", 0, 0, 0], ["Al", "3a", 0, 0, 0.1995], ["Al", "3a", 0, 0, 0.4012], ["Al", "3a", 0, 0, 0.5988], ["Al", "3a", 0, 0, 0.8002], ["As", "3a", 0, 0, 0.1498], ["As", "3a", 0, 0, 0.549], ["As", "3a", 0, 0, 0.7505], ["As", "3a", 0, 0, 0.948], ["S", "3a", 0, 0, 0.3555]], "relaxed_in": "r²SCAN", "starting_structure": "a calculated one, made by putting other elements into a structure from the Materials Project or the Crystallography Open Database and relaxing it with the learned potential PET-OMat"}, "ground_state": {"method": "r²SCAN", "program": "dft", "energy_above_hull_meV_per_atom": 0, "magnetic_order": "none"}, "notes_on_the_results": {"notes": ["The k-points, the basis and the real-space grids leave an error of up to about 7% of the largest entry of χ⁽²⁾. That is the program's own bound, whose part from the k-points was 2 to 25 times the true error in our tests."]}, "run_times": {"this_property": ["r²SCAN DFPT Raman tensors and χ⁽²⁾ with their ground state (10 atoms, 49 k-points, 200-point k-mesh for the field's response in a reduced basis): 29 min on 16 vCPUs (AMD EPYC)."]}}